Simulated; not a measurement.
{"series": "Loss of CO from M(CO)5(py) as a neutral molecule, in the gas", "what_changes": "the central atom, M", "about": "These values are gathered from the members' own records, and the series may have further members that aren't given here. A pair of members is compared in the methods that have both. The methods disagree on it if two put it in opposite orders, each by more than any stated margin, and it's otherwise too close to tell if one is within that margin. Signs are counted likewise. A percentage is null where the mean size is within the margin. Agreement between methods doesn't show that they're right.", "quantities": [{"quantity": "the reaction's enthalpy at 298 K, in kJ/mol", "methods_and_checks": ["Single points, in Gaussian bases, on PBE0-D3(BJ) structures, with shared vibrational and spin–orbit terms. CCSD(T) is in a triple-zeta basis, with MP2's correction to quadruple zeta. A member may never have been made. The check that follows covers only the members that are marked as within it. On 25 measured binding enthalpies of neutral ligands (mostly CO on transition metals, and amines and ethers on group 13), ωB97M-V is off by a mean of 13 kJ/mol (12%), and misses the marks that were set beforehand."], "members": [{"member": "Cr(CO)5(py)", "note": "It's within the check.", "ωB97M-V": 143.1, "PBE0-D3(BJ)": 161.5, "r²SCAN-D4": 167.3, "ωB97M(2)": 161.1, "CCSD(T)": 151.4}, {"member": "Mo(CO)5(py)", "note": "It's within the check.", "ωB97M-V": 143.7, "PBE0-D3(BJ)": 159.7, "r²SCAN-D4": 163.0, "ωB97M(2)": 153.9, "CCSD(T)": 145.8}, {"member": "W(CO)5(py)", "note": "It's within the check.", "ωB97M-V": 166.2, "PBE0-D3(BJ)": 184.3, "r²SCAN-D4": 189.1, "ωB97M(2)": 177.1, "CCSD(T)": 165.3}], "agreement": {"margin": 4.0, "all methods": {"on_each_member's_sign": {"agree": 3, "disagree": 0}, "on_each_pair's_order": {"agree": 2, "disagree": 0, "too_close_to_tell": 1}}, "PBE0-D3(BJ) against ωB97M-V": {"on_each_member's_sign": {"agree": 3, "disagree": 0}, "on_each_pair's_order": {"agree": 2, "disagree": 0, "too_close_to_tell": 1}, "mean_difference": 17.5, "mean_absolute_difference_as_percent_of_the_mean_size": 11.6, "mean_absolute_difference_in_changes_between_members_as_percent_of_their_mean_size": 10.4}, "r²SCAN-D4 against ωB97M-V": {"on_each_member's_sign": {"agree": 3, "disagree": 0}, "on_each_pair's_order": {"agree": 2, "disagree": 0, "too_close_to_tell": 1}, "mean_difference": 22.1, "mean_absolute_difference_as_percent_of_the_mean_size": 14.7, "mean_absolute_difference_in_changes_between_members_as_percent_of_their_mean_size": 21.2}, "ωB97M(2) against ωB97M-V": {"on_each_member's_sign": {"agree": 3, "disagree": 0}, "on_each_pair's_order": {"agree": 2, "disagree": 0, "too_close_to_tell": 1}, "mean_difference": 13.0, "mean_absolute_difference_as_percent_of_the_mean_size": 8.6, "mean_absolute_difference_in_changes_between_members_as_percent_of_their_mean_size": 33.8}, "CCSD(T) against ωB97M-V": {"on_each_member's_sign": {"agree": 3, "disagree": 0}, "on_each_pair's_order": {"agree": 2, "disagree": 0, "too_close_to_tell": 1}, "mean_difference": 3.17, "mean_absolute_difference_as_percent_of_the_mean_size": 2.5, "mean_absolute_difference_in_changes_between_members_as_percent_of_their_mean_size": 39.8}}}, {"quantity": "the length of the bond that breaks, in Å", "methods_and_checks": ["Relaxed in PBE0-D3(BJ), in the DFT code. On 33 measured gas-phase bond lengths, PBE0-D3(BJ) is off by a mean of 0.009 Å (0.5%), and passes the marks that were set beforehand."], "members": [{"member": "Cr(CO)5(py)", "PBE0-D3(BJ)": 1.884}, {"member": "Mo(CO)5(py)", "PBE0-D3(BJ)": 2.04}, {"member": "W(CO)5(py)", "PBE0-D3(BJ)": 2.036}]}]}